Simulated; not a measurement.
{"formula": "SrPdPtIn2", "space_group": "P4/nmm", "property": "Bader charges", "method": {"name": "r²SCAN, with Bader's analysis of the density", "program": "our DFT code", "known_error": "In our tests on over 100 crystals, our DFT code's and VASP's mean charges of an element differed by 0.01 e in the median, and by about 0.3 e at most, in perchlorates, where our DFT code's match a calculation with all the electrons."}, "notes": ["Sites are numbered by element in the order of the structure's list, and are given only where an element's atoms differ by 0.05 e or more.", "A Bader charge is not an oxidation state: in a salt it's usually smaller, and in an alloy it also counts how the atoms share the space.", "Our own script averages the atoms' charges, and gives any maximum of the density on a bond between two like atoms of a non-metal or metalloid to those atoms.", "Electrons between the atoms, as in an electride, count as an atom's unless the density has a maximum there.", "The values leave out spin–orbit coupling."], "structure": {"origin_choice": 2, "cell": {"a": 4.694, "c": 10.629}, "sites": [["Sr", "2c", 0.25, 0.25, 0.2408], ["Pd", "2a", 0.75, 0.25, 0], ["Pt", "2c", 0.25, 0.25, 0.6311], ["In", "2b", 0.75, 0.25, 0.5], ["In", "2c", 0.25, 0.25, 0.8802]], "relaxed_in": "r²SCAN", "starting_structure": "a calculated one from the Open Quantum Materials Database"}, "values": {"mean_charges_e": {"Sr": 1.45, "Pd": -0.82, "Pt": -1.45, "In": 0.41}, "charges_of_unlike_sites_e": {"In1": 0.48, "In2": 0.33}, "mean_basin_volumes_Å3": {"Sr": 19.8, "Pd": 24.2, "Pt": 30.6, "In": 21.2}}, "ground_state": {"method": "r²SCAN", "program": "our DFT code", "energy_above_hull_meV_per_atom": 12, "magnetic_order": "none"}, "run_times": {"this_property": ["Our DFT code, r²SCAN single point with Bader charges (10 atoms, 384 k-points): 28 s on 4 vCPUs (AMD EPYC)."]}}